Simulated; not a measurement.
{"formula": "Ba2PtZn", "space_group": "Amm2", "property": "electric field gradients and quadrupole couplings", "method": {"name": "r²SCAN", "program": "dft", "known_error": "These runs use's own PAW data, which differ from the ground state's."}, "notes": ["The gradients are for atoms at rest. Vzz is the tensor's principal value of largest size. A coupling is the size of eQVzz/h, for the isotope's tabulated quadrupole moment Q (Stone, IAEA, INDC(NDS)-0833, 2021). A site's number counts its element's sites in the structure's order.", "Spin–orbit coupling is left out, which can move the gradients at and beside Pt. In our tests it moved some heavy elements' by next to nothing, and Bi's in Bi₂Se₃ by over half.", "We haven't compared a gradient at Pt with measurement, so the known error doesn't cover it."], "caution": "Some of these results are doubtful; see the notes after them.", "values": {"sites": {"Ba1": {"Vzz_1e21_V_per_m2": -4.59, "asymmetry": 0.18, "isotope": "137Ba", "quadrupole_coupling_size_MHz": 26.2, "highest_NQR_line_MHz": 13.2}, "Ba2": {"Vzz_1e21_V_per_m2": -6.09, "asymmetry": 0.78, "isotope": "137Ba", "quadrupole_coupling_size_MHz": 34.7, "highest_NQR_line_MHz": 19.0}, "Pt": {"Vzz_1e21_V_per_m2": 17.4, "asymmetry": 0.85, "Vzz_axis": "along b"}, "Zn": {"Vzz_1e21_V_per_m2": 5.99, "asymmetry": 0.77, "isotope": "67Zn", "quadrupole_coupling_size_MHz": 17.7, "highest_NQR_line_MHz": 4.85}}}, "structure": {"cell": {"a": 4.572, "b": 4.652, "c": 12.389}, "sites": [["Ba", "2a", 0, 0, 0], ["Ba", "2b", 0.5, 0, 0.2762], ["Pt", "2a", 0, 0, 0.6854], ["Zn", "2b", 0.5, 0, 0.5863]], "relaxed_in": "r²SCAN", "starting_structure": "a calculated one from the Alexandria database"}, "ground_state": {"method": "r²SCAN", "program": "dft", "energy_above_hull_meV_per_atom": 43, "magnetic_order": "none"}, "notes_on_the_results": {"notes": ["By Löwdin's projections in the DFT code, Pt's d orbitals hold 9.26 electrons, and dxy + dx²−y² − (dxz + dyz)/2 − dz² is −0.01, with z along the axis of Vzz. These counts move charge from anions to cations, so they compare only between sites with like neighbours, and to about 0.03 electron. A positive imbalance makes Vzz more positive, but uneven p orbitals, which aren't counted, often outweigh it.", "The gradient at Pt is what is left of large parts that cancel.", "At Ba1, Ba2 and Zn, a coarser mesh of k-points may change the gradient by up to a quarter, or by 0.04 × 10²¹ V/m² where it is small.", "Where the asymmetry is near 1, Vzz's sign and axis say little.", "The remaining notes are on the crystal's structure and ground state.", "The crystal lies 43 meV per atom above another structure of this formula, one from Alexandria in space group R3m."]}, "run_times": {"this_property": ["r²SCAN single point with electric field gradients (4 atoms, 7,776 k-points): 2.9 min on 4 vCPUs (Intel Xeon).", "r²SCAN single point with electric field gradients on a coarser k-mesh as a check (4 atoms, 3,240 k-points): 87 s on 4 vCPUs (Intel Xeon).", "r²SCAN single point (4 atoms, 1,600 k-points): 70 s on 4 vCPUs (Intel Xeon).", "Together these used 22 vCPU-minutes."]}}